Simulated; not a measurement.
{"formula": "C8H24AlGe2P", "space_group": "P-1", "property": "electric field gradients and quadrupole couplings", "method": {"name": "r²SCAN+rVV10", "program": "dft", "known_error": "In our tests on 74 crystals, 83 quadrupole couplings of various elements lay typically 10% from the measured ones, and within 25% four times in five, though small ones can be far off."}, "notes": ["The gradients are for atoms at rest. Vzz is the tensor's principal value of largest size. A coupling is the size of eQVzz/h, for the isotope's tabulated quadrupole moment Q (Stone, IAEA, INDC(NDS)-0833, 2021). A site's number counts its element's sites in the structure's order.", "Our tests had no ²H. Where water or a CH₃, NH₃ or NH₄ group turns, a measured coupling is an average, and can be far smaller.", "The remaining notes are on the crystal's structure and ground state.", "In a crystal of molecules, the gap in r²SCAN+rVV10 was typically 35 to 45% narrower than by G₀W₀ in our tests."], "caution": "Some of these results are doubtful; see the notes after them.", "structure": {"cell": {"a": 9.038, "b": 9.502, "c": 9.503, "alpha": 78.67, "beta": 78.74, "gamma": 64.3}, "sites": [["Al", "2i", 0.0279, 0.1379, 0.0754], ["Ge", "2i", 0.1851, 0.1421, 0.6617], ["Ge", "2i", 0.2716, 0.6907, 0.2328], ["C", "2i", 0.117, 0.18, 0.4701], ["C", "2i", 0.1545, 0.686, 0.8341], ["C", "2i", 0.2234, 0.3213, 0.6892], ["C", "2i", 0.2536, 0.125, 0.0678], ["C", "2i", 0.2573, 0.4872, 0.28], ["C", "2i", 0.3236, 0.7429, 0.4009], ["C", "2i", 0.3861, 0.9488, 0.6815], ["C", "2i", 0.4463, 0.6844, 0.0747], ["P", "2i", 0.0227, 0.8809, 0.1624], ["H", "2i", -0.0098, 0.7076, 0.542], ["H", "2i", 0.1074, 0.4261, 0.6965], ["H", "2i", 0.0852, 0.0871, 0.4522], ["H", "2i", 0.1265, 0.6763, 0.7304], ["H", "2i", 0.1692, 0.575, 0.9033], ["H", "2i", 0.1673, 0.487, 0.3749], ["H", "2i", 0.217, 0.1865, 0.3871], ["H", "2i", 0.2789, 0.2966, 0.7882], ["H", "2i", 0.2492, 0.2438, 0.0564], ["H", "2i", 0.2207, 0.7704, 0.4875], ["H", "2i", 0.2214, 0.4593, 0.1895], ["H", "2i", 0.3071, 0.0623, 0.1679], ["H", "2i", 0.2743, 0.6931, 0.8142], ["H", "2i", 0.307, 0.3448, 0.5977], ["H", "2i", 0.3564, 0.8435, 0.3688], ["H", "2i", 0.342, 0.067, -0.0212], ["H", "2i", 0.3795, 0.8574, 0.6325], ["H", "2i", 0.3781, 0.3952, 0.3034], ["H", "2i", 0.404, 0.9066, 0.7948], ["H", "2i", 0.4242, 0.655, 0.9779], ["H", "2i", 0.4366, 0.4055, 0.892], ["H", "2i", 0.43, 0.642, 0.4419], ["H", "2i", 0.455, 0.7977, 0.0505], ["H", "2i", 0.4923, -0.0276, 0.6264]], "relaxed_in": "r²SCAN+rVV10", "starting_structure": "a calculated one from the Materials Project"}, "values": {"sites": {"Al": {"Vzz_1e21_V_per_m2": -5.75, "asymmetry": 0.71, "Vzz_axis": "at 31° to its shortest bond (to C)", "isotope": "27Al", "quadrupole_coupling_size_MHz": 20.4, "highest_NQR_line_MHz": 5.66}, "Ge1": {"Vzz_1e21_V_per_m2": 9.71, "asymmetry": 0.06, "isotope": "73Ge", "quadrupole_coupling_size_MHz": 46.0, "highest_NQR_line_MHz": 7.67}, "Ge2": {"Vzz_1e21_V_per_m2": 9.7, "asymmetry": 0.2, "isotope": "73Ge", "quadrupole_coupling_size_MHz": 46.0, "highest_NQR_line_MHz": 7.64}, "C1": {"Vzz_1e21_V_per_m2": 0.155, "asymmetry": 0.73}, "C2": {"Vzz_1e21_V_per_m2": -1.88, "asymmetry": 0.12}, "C3": {"Vzz_1e21_V_per_m2": -0.148, "asymmetry": 0.93}, "C4": {"Vzz_1e21_V_per_m2": -1.85, "asymmetry": 0.03}, "C5": {"Vzz_1e21_V_per_m2": -0.154, "asymmetry": 0.79}, "C6": {"Vzz_1e21_V_per_m2": 0.198, "asymmetry": 0.83}, "C7": {"Vzz_1e21_V_per_m2": 0.158, "asymmetry": 0.6}, "C8": {"Vzz_1e21_V_per_m2": 0.142, "asymmetry": 0.78}, "P": {"Vzz_1e21_V_per_m2": -5.84, "asymmetry": 0.74}, "H1": {"Vzz_1e21_V_per_m2": 2.89, "asymmetry": 0.02, "isotope": "2H", "quadrupole_coupling_size_MHz": 0.2, "highest_NQR_line_MHz": 0.151}, "H2": {"Vzz_1e21_V_per_m2": 2.9, "asymmetry": 0.02, "isotope": "2H", "quadrupole_coupling_size_MHz": 0.2, "highest_NQR_line_MHz": 0.151}, "H3": {"Vzz_1e21_V_per_m2": 2.88, "asymmetry": 0.03, "isotope": "2H", "quadrupole_coupling_size_MHz": 0.199, "highest_NQR_line_MHz": 0.151}, "H4": {"Vzz_1e21_V_per_m2": 2.93, "asymmetry": 0.06, "isotope": "2H", "quadrupole_coupling_size_MHz": 0.202, "highest_NQR_line_MHz": 0.155}, "H5": {"Vzz_1e21_V_per_m2": 2.88, "asymmetry": 0.05, "isotope": "2H", "quadrupole_coupling_size_MHz": 0.199, "highest_NQR_line_MHz": 0.152}, "H6": {"Vzz_1e21_V_per_m2": 2.9, "asymmetry": 0.02, "isotope": "2H", "quadrupole_coupling_size_MHz": 0.2, "highest_NQR_line_MHz": 0.151}, "H7": {"Vzz_1e21_V_per_m2": 2.85, "asymmetry": 0.02, "isotope": "2H", "quadrupole_coupling_size_MHz": 0.197, "highest_NQR_line_MHz": 0.149}, "H8": {"Vzz_1e21_V_per_m2": 2.88, "asymmetry": 0.02, "isotope": "2H", "quadrupole_coupling_size_MHz": 0.199, "highest_NQR_line_MHz": 0.15}, "H9": {"Vzz_1e21_V_per_m2": 2.88, "asymmetry": 0.06, "isotope": "2H", "quadrupole_coupling_size_MHz": 0.199, "highest_NQR_line_MHz": 0.152}, "H10": {"Vzz_1e21_V_per_m2": 2.9, "asymmetry": 0.02, "isotope": "2H", "quadrupole_coupling_size_MHz": 0.2, "highest_NQR_line_MHz": 0.152}, "H11": {"Vzz_1e21_V_per_m2": 2.88, "asymmetry": 0.02, "isotope": "2H", "quadrupole_coupling_size_MHz": 0.199, "highest_NQR_line_MHz": 0.151}, "H12": {"Vzz_1e21_V_per_m2": 2.91, "asymmetry": 0.06, "isotope": "2H", "quadrupole_coupling_size_MHz": 0.201, "highest_NQR_line_MHz": 0.154}, "H13": {"Vzz_1e21_V_per_m2": 2.95, "asymmetry": 0.06, "isotope": "2H", "quadrupole_coupling_size_MHz": 0.204, "highest_NQR_line_MHz": 0.156}, "H14": {"Vzz_1e21_V_per_m2": 2.88, "asymmetry": 0.02, "isotope": "2H", "quadrupole_coupling_size_MHz": 0.199, "highest_NQR_line_MHz": 0.15}, "H15": {"Vzz_1e21_V_per_m2": 2.89, "asymmetry": 0.02, "isotope": "2H", "quadrupole_coupling_size_MHz": 0.2, "highest_NQR_line_MHz": 0.151}, "H16": {"Vzz_1e21_V_per_m2": 2.91, "asymmetry": 0.06, "isotope": "2H", "quadrupole_coupling_size_MHz": 0.201, "highest_NQR_line_MHz": 0.154}, "H17": {"Vzz_1e21_V_per_m2": 2.87, "asymmetry": 0.02, "isotope": "2H", "quadrupole_coupling_size_MHz": 0.198, "highest_NQR_line_MHz": 0.15}, "H18": {"Vzz_1e21_V_per_m2": 2.85, "asymmetry": 0.02, "isotope": "2H", "quadrupole_coupling_size_MHz": 0.197, "highest_NQR_line_MHz": 0.149}, "H19": {"Vzz_1e21_V_per_m2": 2.88, "asymmetry": 0.02, "isotope": "2H", "quadrupole_coupling_size_MHz": 0.199, "highest_NQR_line_MHz": 0.15}, "H20": {"Vzz_1e21_V_per_m2": 2.92, "asymmetry": 0.02, "isotope": "2H", "quadrupole_coupling_size_MHz": 0.202, "highest_NQR_line_MHz": 0.152}, "H21": {"Vzz_1e21_V_per_m2": 2.83, "asymmetry": 0.02, "isotope": "2H", "quadrupole_coupling_size_MHz": 0.196, "highest_NQR_line_MHz": 0.148}, "H22": {"Vzz_1e21_V_per_m2": 2.87, "asymmetry": 0.02, "isotope": "2H", "quadrupole_coupling_size_MHz": 0.199, "highest_NQR_line_MHz": 0.15}, "H23": {"Vzz_1e21_V_per_m2": 2.87, "asymmetry": 0.03, "isotope": "2H", "quadrupole_coupling_size_MHz": 0.198, "highest_NQR_line_MHz": 0.15}, "H24": {"Vzz_1e21_V_per_m2": 2.88, "asymmetry": 0.02, "isotope": "2H", "quadrupole_coupling_size_MHz": 0.199, "highest_NQR_line_MHz": 0.151}}}, "ground_state": {"method": "r²SCAN+rVV10", "program": "dft", "energy_above_hull_meV_per_atom": 81, "magnetic_order": "none"}, "notes_on_the_results": {"notes": ["By Löwdin's projections, Al's p orbital along the axis of Vzz holds 0.54 electrons, and the two across it 0.46 each on average. These counts move charge from anions to cations, so they compare only between sites with like neighbours, and to about 0.03 electron. In our tests an imbalance of under 0.2 electron followed the gradient poorly.", "Where the asymmetry is near 1, Vzz's sign and axis say little."]}, "run_times": {"this_property": ["r²SCAN+rVV10 single point with electric field gradients (72 atoms, 60 k-points): 31 s on 16 vCPUs (Intel Xeon).", "r²SCAN+rVV10 single point (72 atoms, 60 k-points): 44 s on 16 vCPUs (Intel Xeon).", "Together these used 20 vCPU-minutes."]}}